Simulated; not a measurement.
{"step": "CH3CCH* → CH3C* + CH*", "face": "C54-TiSi₂(111)", "about": "Part of a network of reactions for the thermal atomic layer deposition of TiSi2 on itself. The slab was cut from the crystal at rev-vdW-DF2's lattice (a = 4.805, b = 8.267, c = 8.541 Å), and is 6.9 Å thick, with its lowest 42% of atoms held and Si outermost. In rev-vdW-DF2 it had the lowest surface energy of 26 endings of 9 low-index faces that aren't polar, each in its smallest cell, at chemical potentials midway between those of the film's equilibria with its two neighbouring solids. In rev-vdW-DF2's tests of this slab with Cl, CO and an adatom, a finer k-mesh than the energies' moved an energy of adsorption by up to 0.01 eV (1.1%), a wider cell (where the site was the same) by 0.006 eV (0.5%), and more held layers by 0.04 eV (3.5%), where the percentages are of those energies' mean size. The film is taken to be this form of the crystal, though it may grow in another, or be amorphous.", "method": "Plane-wave PAW DFT in our DFT code. rev-vdW-DF2 made the structures and vibrations, from starts that learned potentials proposed, and r²SCAN+rVV10, optB88-vdW and RPBE are single points on those structures. optB88-vdW is close kin to rev-vdW-DF2, so their agreement shows little, and RPBE has no dispersion, so it binds large fragments too weakly. A star marks what is adsorbed. Each fragment is alone in its cell on a clean face, where a film that grows is crowded and rough. Energies are electronic, with no zero-point energy unless they say so. The slab is Ti24Si48, with its lowest 30 atoms held, in a cell of 1.36 nm² by 22.5 Å, with a dipole correction. Its k-mesh is 2×2 shifted for structures and 3×3 for energies, which are extrapolated from a Gaussian smearing of 0.2 eV. Each energy had a search for lower electronic states. rev-vdW-DF2's also tested for a magnet, and the other methods have spin only where it found one. Wavenumbers are with the slab held still, so by the reduced mass the stretch of a bond to one of its atoms is too low, by up to about half where that atom is much the lighter. Reactants and products are each at their lowest found, and apart, from runs that aren't among those timed here. Free molecules and solids were relaxed in rev-vdW-DF2 too, in cells and meshes of their own, and each method has one cutoff for them and the slab. Atoms count as bonded within 1.22 times the sum of their covalent radii plus 0.1 Å, and hollows of different stacking aren't told apart.", "search": "The learned potential PET-MAD began 18 scans and 40 guesses with the bonds half made, and refined the lowest, which it also tried at 24 other places. Another learned potential climbed from 32 copies of the lowest tops. DFT tried 2 of the lowest paths, and a lower one may exist. Moves between sites and conformers are taken to be faster than the step. One calculator jumped between all these structures, which is the likely cause of any warning on its trajectory's energy.", "known_errors": ["Against 15 barriers of small molecules on Ru, Rh, Ir and NiAl, derived from measurements (three are those of functionals that match molecular beams, one of them RPBE), the mean absolute error was 0.41 eV (46% of the mean size) in rev-vdW-DF2, 0.50 (55%) in r²SCAN+rVV10, 0.35 (39%) in optB88-vdW and 0.16 (18%) in RPBE. On average rev-vdW-DF2 put the 7 from the gas 0.56 eV (77%) too low, the 5 splittings on the surface 0.29 eV (31%) too low and the 3 recombinations 0.28 eV (22%) too high. In rev-vdW-DF2, 29 differences between them of over 0.2 eV (0.87 on average) were 58% off, and 86% had the right sign. So rev-vdW-DF2 missed our pass mark (0.2 eV and 25%, with differences under 50% off and 85% right in sign). RPBE met it. Trends between faces are barely tested. No measured case had a halogen, a precursor or a large ligand, or was on Mo or a silicide.", "A random 162 steps were searched again on PET-MAD alone, about three times as hard and from another seed. In rev-vdW-DF2 its top was over 0.1 eV lower (about 14% of a typical barrier) in 24, and that much higher in 11. Only 10 of the lower ones were converged saddles that lead to the products, and those were at most 0.5 eV lower.", "As a test of the program alone, VASP made r²SCAN+rVV10 single points on the same structures for 1099 steps of smaller fragments without spin. Its barriers differed from our DFT code's by a mean 0.004 eV (0.6% of their mean size), and by at most 0.03."], "outcome": "The top is a saddle that was converged on DFT's forces, with a negative curvature along its mode. DFT relaxations from its two sides gave the structures before and after it. Those could stop at 0.05 eV/Å, so either may be a shelf and no true minimum.", "top_above_the_reactants_eV": {"rev-vdW-DF2": 1.27, "r²SCAN+rVV10": 1.37, "optB88-vdW": 1.34, "RPBE": 1.45, "range": "0.18 eV, 13% of their mean size (0.10 eV without RPBE)"}, "top_above_the_free_molecule_eV": {"rev-vdW-DF2": -1.09, "r²SCAN+rVV10": -1.11, "optB88-vdW": -0.99, "RPBE": -0.09, "range": "1.02 eV, 124% of their mean size (0.12 eV without RPBE)", "signs": "agree"}, "reaction_energy_eV": {"rev-vdW-DF2": 0.48, "r²SCAN+rVV10": 0.51, "optB88-vdW": 0.57, "RPBE": 0.72, "range": "0.24 eV, 42% of their mean size (0.09 eV without RPBE)", "signs": "agree"}, "rates": {"about": "By transition-state theory, at kT/h over the highest in free energy of the top and the two sides, with no tunnelling, diffusion or count of equivalent paths. Where two fragments meet, a constant is per site, and is to be multiplied by both coverages. The adsorbate's atoms vibrate harmonically on a rigid slab, with imaginary modes and those under 50 cm⁻¹ raised to that, which understates the entropy of what is loosely bound.", "°C": [200, 300, 400], "forward": {"rev-vdW-DF2_zero_point_change_to_the_top_eV": -0.09, "rev-vdW-DF2_prefactor_over_the_top_at_300_°C_per_s": "7.1e+12", "log10_rate_constant_per_s": {"rev-vdW-DF2": [0.3, 2.5, 4.1], "r²SCAN+rVV10": [-0.8, 1.6, 3.4], "optB88-vdW": [-0.5, 1.9, 3.5], "RPBE": [-1.7, 0.9, 2.7], "range": [2.0, 1.6, 1.4], "range_without_RPBE": [1.1, 0.9, 0.7]}}, "backward": {"rev-vdW-DF2_zero_point_change_to_the_top_eV": 0.0, "rev-vdW-DF2_prefactor_over_the_top_at_300_°C_per_s": "4.3e+12", "log10_rate_constant_per_s": {"rev-vdW-DF2": [4.3, 5.8, 6.8], "r²SCAN+rVV10": [3.5, 5.1, 6.2], "optB88-vdW": [4.4, 5.9, 6.9], "RPBE": [4.8, 6.2, 7.1], "range": [1.3, 1.1, 0.9], "range_without_RPBE": [0.9, 0.8, 0.7]}}, "from_the_gas": {"about": "Of an ideal gas that is trapped at every collision, and then either leaves or takes this step, on 15 sites a nm².", "collisions_per_site_and_s_at_10_Pa": [13000.0, 12000.0, 11000.0], "log10_chance_per_collision": {"rev-vdW-DF2": [0.0, 0.0, 0.0], "r²SCAN+rVV10": [0.0, 0.0, 0.0], "optB88-vdW": [0.0, 0.0, 0.0], "RPBE": [-3.7, -3.8, -3.9], "range": [3.7, 3.8, 3.9], "range_without_RPBE": [0.0, 0.0, 0.0]}}}, "in_rev-vdW-DF2": {"apart": {"CH3CCH*": "C to 1 Si and 1 Ti (×2)", "CH*": "C to 2 Si and 2 Ti", "CH3C*": "C to 2 Si and 2 Ti"}, "along_the_path": {"before": {"eV_against_the_top_on_the_structures_mesh": -0.27, "parting_C1–C3_Å": 1.58, "bonded": "C to 2 Si and 2 Ti; C to 2 Si and 1 Ti"}, "top": {"eV_against_the_top_on_the_structures_mesh": 0.0, "parting_C1–C3_Å": 2.07, "bonded": "C to 2 Si and 2 Ti; C to 2 Si and 1 Ti"}, "after": {"eV_against_the_top_on_the_structures_mesh": -0.4, "parting_C1–C3_Å": 2.74, "bonded": "C to 2 Si and 2 Ti; C to 2 Si and 1 Ti"}}, "at_the_top": {"bonds_to_the_slab_Å": {"C1–Si(s)": [1.95, 1.99], "C1–Ti(s)": [2.23, 2.38], "C3–Si(s)": [1.9, 1.97], "C3–Ti(s)": [2.2]}, "own_bonds_Å": {"C1–H2": 1.1, "C3–C4": 1.51, "C4–H5": 1.1, "C4–H6": 1.1, "C4–H7": 1.1}, "bader_charge_e": -2.64, "bader_charges_e": {"C1": -1.43, "H2": 0.07, "C3": -1.36, "C4": 0.05, "H5": 0.01, "H6": 0.01, "H7": 0.01}, "work_function_eV": {"clean": 4.68, "with_it": 4.39}, "d_band_centre_of_the_bonded_atoms_when_clean_eV": 1.08, "largest_move_of_a_slab_atom_Å": 0.6, "wavenumbers_cm-1": "311i 130 163 177 291 380 460 471 529 758 901 991 1013 1073 1351 1418 1427 2911 2963 2967 2982", "structure_Å": "C1 0.00 0.00 0.27; H2 0.23 -0.28 1.31; C3 -1.67 1.13 0.72; C4 -2.15 0.90 2.14; H5 -2.05 1.82 2.75; H6 -1.57 0.11 2.64; H7 -3.20 0.59 2.15; Ti(s) 1.22 0.51 -1.70; Ti(s) -1.81 -0.23 -1.01; Si(s) 0.18 -1.72 -0.71; Si(s) -0.03 1.95 0.25; Si(s) -2.77 2.07 -0.62"}}, "notes": ["No barrier was sought between the gas and its adsorbed state."], "run_times": ["a search for a fragment's poses with the learned potential PET-MAD (79 atoms): 532 s on 16 vCPUs (Intel Xeon).", "a search for a step's saddles with the learned potential PET-MAD (79 atoms): 1,888 s on 16 vCPUs (Intel Xeon).", "rev-vdW-DF2 search for a saddle and its ends in our DFT code, with the learned potential PET-MAD choosing the steps (79 atoms): 409 s on 16 vCPUs (AMD EPYC).", "rev-vdW-DF2 relaxation of a slab in our DFT code (72 atoms): 25 s on 16 vCPUs (AMD EPYC).", "rev-vdW-DF2 single point on a slab in our DFT code, with a search for lower electronic states, 3 runs (72 to 79 atoms): 15 to 193 s each on 16 vCPUs (AMD EPYC).", "r²SCAN+rVV10 single point on a slab in our DFT code, with a search for lower electronic states, 2 runs (72 to 79 atoms): 68 to 138 s each on 16 vCPUs (AMD EPYC).", "optB88-vdW single point on a slab in our DFT code, with a search for lower electronic states, 2 runs (72 to 79 atoms): 23 to 35 s each on 16 vCPUs (AMD EPYC).", "RPBE single point on a slab in our DFT code, with a search for lower electronic states, 2 runs (72 to 79 atoms): 31 to 204 s each on 16 vCPUs (AMD EPYC, Intel Xeon).", "searches for saddles and their ends with a learned potential, and not DFT (79 atoms): 15 s on one shared H100.", "rev-vdW-DF2 force constants of an adsorbate by finite differences in our DFT code, 2 runs (79 atoms): 197 to 518 s each on 16 vCPUs (AMD EPYC)."]}